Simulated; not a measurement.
{"formula": "Ba2YVO6", "space_group": "Fm-3m", "property": "band gap", "method": {"name": "HSE06, without phonons or spin–orbit coupling, but for the values that name the coupling", "program": "dft", "known_error": "In our tests on 25 oxides of early transition metals to which it gave 2 to 4 eV, HSE06 missed the measured gap, mostly an edge of absorption, by 0.4 eV on average, and was usually too wide."}, "values": {"band_gap_eV": 2.84, "gap_type": "indirect", "valence_top_at": "Γ", "conduction_bottom_at": "X", "least_direct_gap_eV": 2.89, "least_direct_gap_at": "X", "band_gap_with_spin_orbit_eV": 2.83}, "structure": {"cell": {"a": 8.254}, "sites": [["Ba", "8c", 0.25, 0.25, 0.25], ["Y", "4a", 0, 0, 0], ["V", "4b", 0.5, 0.5, 0.5], ["O", "24e", 0.2708, 0, 0]], "relaxed_in": "r²SCAN", "starting_structure": "a calculated one from the Alexandria database"}, "ground_state": {"method": "r²SCAN", "program": "dft", "energy_above_hull_meV_per_atom": 99, "band_gap_eV": 1.8, "magnetic_order": "none"}, "notes_on_the_results": {"notes": ["The gap with spin–orbit coupling is HSE06's, less the 0.01 eV that the coupling takes from the gap in r²SCAN on this structure."]}, "run_times": {"this_property": ["HSE06 single point (10 atoms, 4×4×4 k-mesh): 6 s on 16 vCPUs (AMD EPYC).", "r²SCAN+SOC single point with band energies (10 atoms, 4×4×4 k-mesh, with a search for the band edges over many further k-points): 4 s on 16 vCPUs (AMD EPYC).", "Together these used 2.7 vCPU-minutes.", "Of these, the runs added for a study of the band edges with spin–orbit coupling (methods run: r²SCAN+SOC) used 64 vCPU-seconds.", "A calculation may also rest on runs that weren't added for it."]}}